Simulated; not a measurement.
{"formula": "Mn3Ni12Cu", "space_group": "P4/mmm", "property": "electric field gradients and quadrupole couplings", "method": {"name": "r²SCAN", "program": "our DFT code", "known_error": "In our tests on 74 crystals, none a known magnet or with a U, 83 quadrupole couplings lay typically 10% from the measured ones, but small ones can be far off, and in four salts with nearly degenerate d orbitals Fe's Mössbauer splittings were mostly 1.6 to 3 times too large."}, "notes": ["The gradients are for atoms at rest. Vzz is the tensor's principal value of largest size. A coupling is the size of eQVzz/h, for the isotope's tabulated quadrupole moment Q (Stone, IAEA, INDC(NDS)-0833, 2021). A site's number counts its element's sites in the structure's order.", "The gradients are those of the magnetic state, whose order, uneven filling of the orbitals or slight distortion can give a site a gradient or an asymmetry that the structure's symmetry forbids. Where it makes a site's atoms differ, the largest is given. An NQR line leaves out the hyperfine field of that order, which would split it.", "The remaining notes are on the crystal's structure and ground state.", "r²SCAN can give a metal moments that are too large, or that the real one lacks, and can choose the wrong order."], "caution": "Some of these results are doubtful; see the notes after them.", "values": {"sites": {"Mn1": {"Vzz_1e21_V_per_m2": 0.07, "asymmetry": 0.0, "isotope": "55Mn", "quadrupole_coupling_size_MHz": 0.541, "highest_NQR_line_MHz": 0.162}, "Mn2": {"Vzz_1e21_V_per_m2": -0.25, "asymmetry": 0.0, "isotope": "55Mn", "quadrupole_coupling_size_MHz": 2.0, "highest_NQR_line_MHz": 0.599}, "Ni1": {"Vzz_1e21_V_per_m2": 1.21, "asymmetry": 0.0, "isotope": "61Ni", "quadrupole_coupling_size_MHz": 4.75, "highest_NQR_line_MHz": 2.37}, "Ni2": {"Vzz_1e21_V_per_m2": 0.7, "asymmetry": 0.0, "isotope": "61Ni", "quadrupole_coupling_size_MHz": 2.73, "highest_NQR_line_MHz": 1.37}, "Ni3": {"Vzz_1e21_V_per_m2": 1.04, "asymmetry": 0.0, "isotope": "61Ni", "quadrupole_coupling_size_MHz": 4.09, "highest_NQR_line_MHz": 2.05}, "Ni4": {"Vzz_1e21_V_per_m2": 1.17, "asymmetry": 0.35, "isotope": "61Ni", "quadrupole_coupling_size_MHz": 4.59, "highest_NQR_line_MHz": 2.34}, "Ni5": {"Vzz_1e21_V_per_m2": 1.24, "asymmetry": 0.09, "isotope": "61Ni", "quadrupole_coupling_size_MHz": 4.84, "highest_NQR_line_MHz": 2.42}, "Cu": {"Vzz_1e21_V_per_m2": -0.31, "asymmetry": 0.0, "Vzz_axis": "along c", "isotope": "63Cu", "quadrupole_coupling_size_MHz": 1.67, "highest_NQR_line_MHz": 0.833}}}, "structure": {"cell": {"a": 3.533, "c": 14.152}, "sites": [["Mn", "1a", 0, 0, 0], ["Mn", "2g", 0, 0, 0.2515], ["Ni", "1c", 0.5, 0.5, 0], ["Ni", "1d", 0.5, 0.5, 0.5], ["Ni", "2h", 0.5, 0.5, 0.2521], ["Ni", "4i", 0, 0.5, 0.1259], ["Ni", "4i", 0, 0.5, 0.3775], ["Cu", "1b", 0, 0, 0.5]], "relaxed_in": "r²SCAN", "starting_structure": "a calculated one from the Alexandria database"}, "ground_state": {"method": "r²SCAN", "program": "our DFT code", "energy_above_hull_meV_per_atom": 17, "magnetic_order": "ferromagnetic"}, "notes_on_the_results": {"notes": ["At Cu, a coarser mesh of k-points changes the gradient by 8%.", "By Löwdin's projections, Cu's d orbitals hold 9.73 electrons, and dxy + dx²−y² − (dxz + dyz)/2 − dz² is −0.01, with z along the axis of Vzz. These counts move charge from anions to cations, so they compare only between sites with like neighbours, and to about 0.03 electron. A positive imbalance makes Vzz more positive, but uneven p orbitals, which aren't counted, often outweigh it.", "The gradient at Ni1, Ni2, Ni3, Ni4 and Ni5 is less sure than the known error says. In our repeats of gradients over 0.3 × 10²¹ V/m² that passed our other checks, our DFT code's and VASP's sizes differed by over a quarter at 17 of 48 sites of Ni and 12 of 44 of Ir, against 4% of all others.", "At Mn1, Mn2, Ni1, Ni2, Ni3, Ni4 and Ni5, a coarser mesh of k-points may change the gradient by up to a quarter, or by 0.04 × 10²¹ V/m² where it is small."]}, "run_times": {"this_property": ["Our DFT code, r²SCAN single point with electric field gradients, 2 runs (16 atoms, spin-polarised): 55 s (484 k-points) and 89 s (1,014 k-points) on 16 vCPUs (AMD EPYC).", "Our DFT code, r²SCAN single point (16 atoms, 1,176 k-points, spin-polarised): 1.9 min on 16 vCPUs (AMD EPYC).", "Together these used 70 vCPU-minutes."]}}